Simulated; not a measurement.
{"formula": "C6H16Br2GeP2", "space_group": "C2/c", "property": "relaxed structure and formation energy", "method": {"name": "r²SCAN+rVV10", "program": "dft", "known_error": "On molecular and organic crystals with hydrogen in our tests, none with a Hubbard U, it put 14 formation energies 0.1 eV per atom below their measured enthalpies, and made volumes 5% too small, on average. Its competing phases and elements may have used any of our builds. Put on one zero, their energies agreed within 0.13 meV per atom in nine of ten, but about one magnetic run in fifty ended in another state."}, "notes": ["The hull is built from a list of measured and predicted phases of these elements, in the same method. Most of those were relaxed by a learned potential and then loosely by DFT, which in a few left the potential's cell as it was.", "The formation energy leaves out zero-point energy, which matters with so much hydrogen.", "The cohesive energy is relative to free atoms, and not to free molecules.", "The groups are judged by their atoms' distances, and leave out bonds to metals.", "A label such as C1 counts that element's sites, in the structure's order.", "Our list of phases has no other structure of this formula, so none was compared.", "In a crystal of molecules, the gap in r²SCAN+rVV10 was typically 35 to 45% narrower than by G₀W₀ in our tests."], "values": {"formation_energy_eV_per_atom": -0.259, "energy_above_hull_meV_per_atom": 23, "cohesive_energy_eV_per_atom": 3.88, "band_gap_eV": 3.69, "gap_is_direct": false, "least_direct_gap_eV": 3.7, "density_g_per_cm3": 2.12, "volume_Å3_per_atom": 11.11, "magnetic_order": "none", "covalent_groups_of_non_metals_per_formula_unit": {"C6H16P2": 1}, "dimensions_of_bonding": 0, "is_polar": false, "nearest_neighbours_Å": {"C–H": 1.09, "C–P": 1.8, "Ge–P": 2.46, "Ge–Br": 2.75}, "neighbours": {"Ge": "2 P at 2.46 Å (82° apart) and 2 Br at 2.75 Å [GeP₂Br₂, all to one side, with angles of 82, 85, 89 and 172°]", "C1 and C3": "3 H at 1.09 Å and 1 P at 1.80 to 1.81 Å", "C2": "2 H at 1.10 Å (108° apart), 1 C at 1.53 Å and 1 P at 1.83 Å (C–C–P 111°)", "P": "3 C (1 at 1.80, 1 at 1.81 and 1 at 1.83 Å) and 1 Ge at 2.46 Å", "H1, H2, H3, H4, H5, H6, H7 and H8": "1 C at 1.09 to 1.10 Å", "Br": "1 Ge at 2.75 Å"}, "lowest_mixture_of_other_formulas": [{"formula": "C4H12PBr", "space_group": "P6_3mc", "share_of_atoms": 0.889, "formation_energy_eV_per_atom": -0.288}, {"formula": "Ge19P4Br4", "space_group": "P-43n", "share_of_atoms": 0.046, "formation_energy_eV_per_atom": -0.224, "structure_is_from": "the Materials Project"}, {"formula": "C", "share_of_atoms": 0.025}, {"formula": "GeBr4", "space_group": "Pa-3", "share_of_atoms": 0.022, "formation_energy_eV_per_atom": -0.67, "structure_is_from": "the Materials Project"}, {"formula": "P", "share_of_atoms": 0.018}], "energy_above_that_mixture_meV_per_atom": 23}, "measured": ["Measured at 120 K: a = 9.809 Å, b = 10.834 Å, c = 12.324 Å and β = 109.80° (Cheng et al., Inorganic Chemistry, 2009; COD 4314601). The relaxed volume is 2.6% smaller. In the measured cell, the relaxed fractional coordinates put every atom but H within 0.08 Å of its measured place, and every H within 0.16 Å. A measured place of H is often rough, above all where it was found with X-rays, which hardly see H and put it too near the atom that it is bonded to.", "Measured: volume 11.41 Å³/atom (120 K, diffraction)."], "structure": {"cell": {"a": 9.603, "b": 10.838, "c": 12.281, "beta": 110.15}, "sites": [["Ge", "4e", 0, 0.0194, 0.25], ["C", "8f", 0.0323, 0.2195, 0.0239], ["C", "8f", 0.0783, 0.3321, 0.2473], ["C", "8f", 0.1915, 0.3177, 0.7925], ["P", "8f", 0.1111, 0.1913, 0.1777], ["H", "8f", 0.049, 0.1382, 0.9774], ["H", "8f", 0.0856, 0.2394, 0.5004], ["H", "8f", 0.0894, 0.2993, 0.0044], ["H", "8f", 0.0957, 0.4108, 0.1974], ["H", "8f", 0.1338, 0.3341, 0.7005], ["H", "8f", 0.1617, 0.3368, 0.3345], ["H", "8f", 0.1551, 0.2307, 0.819], ["H", "8f", 0.1696, 0.3932, 0.8434], ["Br", "8f", 0.2481, 0.0364, 0.4455]], "relaxed_in": "r²SCAN+rVV10", "before_relaxation": {"source": "a measured one from the Crystallography Open Database", "space_group": "C2/c", "cell": {"a": 9.809, "b": 10.834, "c": 12.324, "beta": 109.8}, "sites": [["Ge", "4e", 0, 0.0206, 0.25], ["C", "8f", 0.0327, 0.2225, 0.0244], ["C", "8f", 0.0772, 0.3327, 0.248], ["C", "8f", 0.1978, 0.3171, 0.7937], ["P", "8f", 0.1091, 0.1927, 0.1776], ["H", "8f", 0.0471, 0.1502, 0.9818], ["H", "8f", 0.0712, 0.2393, 0.4965], ["H", "8f", 0.0809, 0.2942, 0.005], ["H", "8f", 0.0913, 0.406, 0.2052], ["H", "8f", 0.148, 0.331, 0.7111], ["H", "8f", 0.1477, 0.3371, 0.3275], ["H", "8f", 0.1635, 0.2398, 0.8167], ["H", "8f", 0.1774, 0.3857, 0.8376], ["Br", "8f", 0.2409, 0.0386, 0.4431]]}}, "notes_on_the_results": {"notes": ["DFT reaches this structure both by itself and after a learned potential has taken the relaxation's first steps. No distortion of lower symmetry was looked for, except any that an order of spins or orbitals brings, so the crystal may be unstable against one.", "The strongest bonds, judged by their lengths, form separate GeC₆P₂H₁₆Br₂ groups, and the shortest contact between those is H–H at 2.55 Å. Between atoms other than H it is C–C at 3.46 Å.", "The formation energy is relative to diamond Ge, graphite, black P (measured enthalpies usually start from red P or else from white P, which lies higher), H₂ molecules and solid Br₂.", "The relaxed crystal is itself among the listed phases, and the Materials Project or the COD lists a sample in its space group.", "No moments survive from a start with parallel spins.", "The band gap is indirect, from Γ to a point near k = (0.31, 0, 0.2). At their nearest, the two edges' k-points lie 0.27 Å⁻¹ apart. The least direct gap lies at a point near k = (0.28, 0, 0.2). Here k is in the reciprocal axes of the conventional cell."]}, "run_times": {"relaxation_and_ground_state": ["The learned potential PET-MAD, first guess at the structure, which DFT may not use (54 atoms): 26 s on 4 vCPUs (AMD EPYC).", "r²SCAN+rVV10 single point, 2 runs (54 atoms, 18 k-points, spin-polarised): 11 to 15 s each on 16 vCPUs (AMD EPYC).", "r²SCAN+rVV10 relaxation, 5 runs (54 atoms): from 8 s (18 k-points, 2 steps) to 20 s (18 k-points, 12 steps) on 16 vCPUs (AMD EPYC), summing to 64 s.", "r²SCAN+rVV10 single point with band energies, 3 runs (54 atoms, 18 k-points): from 12 s (bands at 22 k-points) to 19 s (bands at 27 k-points) on 16 vCPUs, summing to 49 s.", "Together these used 39 vCPU-minutes."]}}